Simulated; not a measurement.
{"material": "amorphous SiO₂/largely crystalline HfO₂ with an oxide layer of Zr", "family": "dipole layers between amorphous silica and largely crystalline hafnia", "design": {"dopant": "Zr", "codopant": null, "share": 50}, "added_cations_1e14_per_cm2": {"Zr": 7.26}, "method": "Learned potentials made this structure. NEP89 quenched the two films, and PET-MAD relaxed them, and then, with every mass set to 25 u, melted the middle of the stack at 5000 K, held it at 3200 K for 4.5 ps, cooled it to 1400 K in 9 ps and then to 100 K, and relaxed it. r²SCAN at 500 eV (PAW, Γ point, dipole correction) then relaxed it for up to 12 steps, towards 0.12 eV/Å. Atoms tagged 0 stayed where the potentials put them, and those tagged 2 moved as one body. The undoped stacks' and crystalline oxides' values were calculated beforehand in the DFT code, with the same PAW files. A threshold shift is the vacuum step of a blank, which is the same stack with a layer of HfO₂, less this stack's.", "check_against_measurements": "This method missed its check: for six elements, differences between mean shifts were 0.32 V off, where 0.25 was allowed and predicting no change gives 0.44. That supports a large change's direction, and not its size. The other quantities are unchecked. No measured shift was compared for Zr.", "limits": "There is no silicon channel, gate metal or fixed charge, and the layer was put at the interface by hand. The potentials have no explicit long-range electrostatics. PET-MAD's energies favour large dipoles more than r²SCAN's do, so it probably exaggerates differences between layers. The slab's free faces can set its gap. The melt's height is fixed by an assumed volume for each oxide, which the added thickness mostly repeats.", "note": "This is one small glass. Its step scatters from glass to glass by 0.6 to 1.2 V, depending on the layer, so only the mean of many is a prediction. A state's shares are as the DFT code divides it among the atoms, and another division would give other shares.", "zero_of_the_shifts": "The blank only adds HfO₂ to HfO₂, which should shift nothing, yet its vacuum step lies 0.26 ± 0.05 V from that of the stack with no layer, for an unknown cause. So the zero of these shifts is unsure by about that much, and those from the blank were mostly more negative than the measured ones. This layer's mean shift is negative from the blank and positive from the stack with no layer, so the calculation doesn't show which way it moves a threshold.", "threshold_shift_of_all_cells_V": {"mean": -0.075, "standard_error": 0.065, "cells": 125, "mean_from_the_stack_with_no_layer": 0.199}, "r2SCAN": {"vacuum_step_hafnia_less_silica_eV": -2.302, "slab_gap_eV": 3.533, "highest_filled_state_shares": {"O": 0.95, "Si": 0.0, "Hf": 0.03, "Zr": 0.02}, "lowest_empty_state_shares": {"O": 0.4, "Si": 0.0, "Hf": 0.6, "Zr": 0.0}, "threshold_shift_V": 0.358, "largest_force_left_eV_per_angstrom": 0.089, "dopants": {"Zr": {"effective_coordination_number": 5.17, "oxygen_bond_angstrom": 2.073, "share_of_its_oxygens_on_Si": 0.42, "share_of_its_oxygens_on_Hf": 0.61}}, "Si_O_Si_bridges": 41, "oxygens_on_one_Si": 14, "O_O_bonds": 0}, "structure_from_the_learned_potentials": {"cell_angstrom": [10.5, 10.5, 29.0], "elements": "O O O O O Si Si O Si Si Si Si O O O O O O Si O O O Si O Si Si O Si Si O O O O O O Si O O O O Si O O O O Si Si Si O O O Si Si Si O O O O O O O Si O O O Si O O Si Si O O Hf Hf O Hf Hf O Hf O O O O O Hf O O O O Hf O O Hf Hf Hf Hf Hf O Hf O O Hf Hf O O O O O O O O Hf O O Hf O Hf O O O O O Hf O O Hf O O O O O Hf O O O O Hf O Hf O O O Hf O O Zr O O Zr O O O O Zr O O O Zr Zr O O O Zr O Zr O Zr O", "tags": "111000101010110100111100010011000101110011101011010100111101110001110000212121122211121111122121111122212111222222222221211111122122211121121222111111111111111111111111", "positions_angstrom": [[7.523, 0.46, 9.95], [1.03, 7.987, 9.228], [0.882, 0.444, 11.738], [3.056, 2.138, 5.184], [9.836, 2.84, 7.477], [6.588, 8.017, 8.434], [10.079, 10.012, 11.74], [6.633, 6.939, 7.23], [2.618, 8.25, 9.125], [5.746, 5.693, 6.742], [6.105, 3.391, 11.135], [9.728, 3.36, 5.923], [9.611, 9.54, 10.245], [4.06, 1.142, 13.373], [7.892, 8.933, 8.279], [4.625, 9.101, 13.814], [4.562, 0.267, 6.352], [6.863, 2.815, 7.417], [5.989, 6.374, 11.137], [2.49, 2.463, 11.633], [7.334, 2.459, 11.628], [6.413, 7.335, 9.898], [1.737, 2.535, 6.018], [1.404, 1.349, 7.094], [3.181, 6.99, 6.597], [0.581, 6.507, 9.768], [0.522, 5.616, 8.426], [4.098, 9.515, 7.218], [0.557, 0.75, 15.439], [3.245, 8.261, 10.604], [2.936, 9.624, 8.37], [5.341, 8.984, 8.107], [10.031, 4.957, 6.048], [1.632, 10.305, 14.698], [1.696, 6.51, 6.196], [0.99, 1.982, 11.177], [1.803, 6.055, 10.785], [2.567, 7.345, 12.991], [3.284, 7.019, 8.232], [5.412, 4.876, 8.103], [5.279, 0.071, 13.615], [0.635, 1.828, 9.574], [6.648, 4.902, 10.944], [1.871, 3.975, 6.786], [4.918, 3.332, 12.192], [6.883, 3.196, 5.822], [3.964, 4.318, 15.314], [3.618, 2.596, 12.807], [3.531, 8.483, 6.095], [3.203, 3.533, 14.068], [0.426, 2.668, 5.062], [2.982, 6.931, 11.521], [5.512, 3.273, 8.217], [0.095, 1.511, 8.05], [9.675, 6.546, 10.545], [6.787, 7.005, 12.441], [4.855, 5.596, 14.783], [3.938, 10.244, 16.72], [6.562, 4.777, 5.693], [6.206, 0.109, 12.26], [8.805, 0.38, 12.296], [8.619, 10.099, 9.1], [9.449, 0.382, 7.952], [4.343, 6.039, 6.017], [8.344, 2.953, 5.215], [7.448, 0.84, 11.539], [5.536, 2.809, 9.739], [4.431, 6.175, 11.457], [0.892, 5.282, 6.888], [4.426, 1.811, 5.975], [4.299, 2.592, 7.398], [5.72, 2.302, 5.127], [7.358, 1.746, 23.508], [10.207, 8.641, 18.749], [2.105, 0.602, 23.927], [0.34, 5.399, 19.556], [3.857, 1.752, 23.507], [6.136, 0.511, 14.93], [7.448, 3.81, 16.333], [2.102, 5.856, 23.935], [0.355, 3.006, 21.929], [9.105, 8.296, 23.877], [0.627, 10.409, 19.344], [1.123, 7.292, 15.354], [7.527, 10.441, 19.346], [5.61, 0.602, 23.931], [1.473, 7.194, 19.272], [5.714, 0.448, 20.258], [5.595, 3.506, 20.257], [7.283, 6.731, 19.828], [8.912, 10.061, 17.901], [0.353, 5.531, 22.12], [3.853, 7.006, 23.505], [2.124, 6.89, 17.18], [9.106, 9.663, 22.398], [4.352, 1.886, 20.16], [7.481, 3.361, 19.553], [9.156, 4.351, 20.354], [0.309, 1.778, 20.066], [8.715, 1.641, 19.798], [9.103, 5.854, 23.938], [0.354, 1.749, 23.508], [5.606, 9.667, 22.402], [5.172, 3.313, 15.904], [5.605, 5.858, 23.934], [2.354, 1.366, 20.186], [5.436, 6.407, 20.506], [1.408, 8.88, 17.46], [7.358, 0.281, 22.11], [5.604, 3.044, 23.882], [9.106, 3.04, 23.89], [2.104, 9.67, 22.399], [2.102, 8.297, 23.871], [0.354, 8.257, 21.918], [7.356, 7.003, 23.507], [0.354, 0.284, 22.112], [9.105, 4.413, 22.416], [7.364, 3.004, 21.929], [5.601, 8.298, 23.877], [6.634, 8.352, 18.952], [3.856, 8.258, 21.919], [0.716, 3.31, 18.882], [0.663, 3.501, 16.749], [6.769, 2.431, 17.829], [9.193, 3.414, 17.132], [4.924, 8.622, 17.583], [3.612, 7.794, 16.074], [7.36, 8.253, 21.921], [3.854, 5.53, 22.122], [7.258, 5.138, 18.591], [3.858, 0.284, 22.115], [5.605, 4.418, 22.412], [2.107, 3.043, 23.882], [8.945, 9.439, 20.331], [1.176, 1.324, 16.896], [0.019, 4.67, 15.201], [0.353, 7.005, 23.504], [0.509, 5.55, 17.53], [3.518, 6.803, 20.15], [9.104, 0.597, 23.928], [9.38, 6.908, 19.63], [7.357, 5.53, 22.121], [2.102, 4.416, 22.411], [3.857, 3.006, 21.925], [7.996, 3.137, 14.563], [9.745, 6.569, 15.424], [2.239, 5.091, 20.376], [9.267, 7.847, 16.954], [6.362, 6.898, 14.63], [10.27, 8.646, 12.547], [2.736, 4.668, 16.353], [8.392, 7.889, 14.414], [6.33, 8.188, 16.088], [5.288, 1.328, 16.705], [7.622, 5.695, 15.652], [3.963, 6.742, 18.24], [6.45, 10.327, 17.494], [2.681, 8.624, 14.509], [9.704, 3.561, 13.691], [3.648, 9.158, 19.179], [10.428, 2.945, 11.914], [9.426, 5.659, 13.303], [8.931, 7.19, 12.278], [3.938, 1.753, 18.226], [2.433, 0.048, 18.263], [9.597, 0.044, 15.391], [8.134, 9.429, 16.165], [0.392, 2.274, 14.817]]}, "structure_after_r2SCAN": {"cell_angstrom": [10.5, 10.5, 29.0], "elements": "O O O O O Si Si O Si Si Si Si O O O O O O Si O O O Si O Si Si O Si Si O O O O O O Si O O O O Si O O O O Si Si Si O O O Si Si Si O O O O O O O Si O O O Si O O Si Si O O Hf Hf O Hf Hf O Hf O O O O O Hf O O O O Hf O O Hf Hf Hf Hf Hf O Hf O O Hf Hf O O O O O O O O Hf O O Hf O Hf O O O O O Hf O O Hf O O O O O Hf O O O O Hf O Hf O O O Hf O O Zr O O Zr O O O O Zr O O O Zr Zr O O O Zr O Zr O Zr O", "tags": "111000101010110100111100010011000101110011101011010100111101110001110000212121122211121111122121111122212111222222222221211111122122211121121222111111111111111111111111", "positions_angstrom": [[7.538, 0.472, 9.93], [1.022, 7.989, 9.232], [0.865, 0.32, 11.709], [3.056, 2.138, 5.184], [9.836, 2.84, 7.477], [6.588, 8.017, 8.434], [10.042, 9.922, 11.738], [6.633, 6.939, 7.23], [2.611, 8.249, 9.126], [5.746, 5.693, 6.742], [6.064, 3.324, 11.141], [9.728, 3.36, 5.923], [9.574, 9.484, 10.239], [4.113, 1.016, 13.343], [7.892, 8.933, 8.279], [4.524, 8.947, 13.69], [4.562, 0.267, 6.352], [6.863, 2.815, 7.417], [5.969, 6.3, 11.078], [2.491, 2.31, 11.603], [7.273, 2.383, 11.677], [6.419, 7.286, 9.876], [1.737, 2.535, 6.018], [1.404, 1.349, 7.094], [3.181, 6.99, 6.597], [0.572, 6.504, 9.756], [0.522, 5.616, 8.426], [4.098, 9.515, 7.218], [0.425, 0.462, 15.311], [3.219, 8.23, 10.616], [2.936, 9.624, 8.37], [5.341, 8.984, 8.107], [10.031, 4.957, 6.048], [1.535, 10.067, 14.574], [1.696, 6.51, 6.196], [0.986, 1.859, 11.16], [1.79, 6.015, 10.744], [2.562, 7.177, 12.981], [3.284, 7.019, 8.232], [5.412, 4.876, 8.103], [5.263, -0.133, 13.515], [0.646, 1.771, 9.562], [6.634, 4.823, 10.936], [1.871, 3.975, 6.786], [4.864, 3.271, 12.188], [6.883, 3.196, 5.822], [3.933, 4.071, 15.271], [3.602, 2.446, 12.776], [3.531, 8.483, 6.095], [3.124, 3.302, 14.067], [0.426, 2.668, 5.062], [2.972, 6.866, 11.486], [5.512, 3.273, 8.217], [0.095, 1.511, 8.05], [9.66, 6.506, 10.52], [6.746, 6.908, 12.401], [4.875, 5.283, 14.703], [3.81, 9.891, 16.503], [6.562, 4.777, 5.693], [6.205, -0.054, 12.175], [8.796, 0.34, 12.294], [8.623, 10.093, 9.09], [9.449, 0.382, 7.952], [4.343, 6.039, 6.017], [8.344, 2.953, 5.215], [7.434, 0.77, 11.528], [5.522, 2.769, 9.729], [4.41, 6.099, 11.363], [0.892, 5.282, 6.888], [4.426, 1.811, 5.975], [4.299, 2.592, 7.398], [5.72, 2.302, 5.127], [7.266, 1.312, 23.368], [10.126, 8.267, 18.584], [2.013, 0.168, 23.788], [0.252, 5.022, 19.427], [3.766, 1.319, 23.368], [6.152, 0.183, 14.853], [7.26, 3.56, 16.286], [2.01, 5.422, 23.796], [0.263, 2.572, 21.789], [9.013, 7.862, 23.737], [0.516, 10.043, 19.191], [1.09, 6.966, 15.275], [7.44, 10.046, 19.24], [5.518, 0.168, 23.791], [1.445, 6.773, 19.132], [5.622, 0.05, 20.153], [5.502, 3.086, 20.127], [7.201, 6.328, 19.674], [8.793, 9.717, 17.782], [0.261, 5.097, 21.981], [3.761, 6.572, 23.366], [2.115, 6.441, 17.044], [9.014, 9.23, 22.259], [4.249, 1.469, 20.016], [7.389, 2.949, 19.422], [9.041, 3.976, 20.214], [0.208, 1.391, 19.93], [8.617, 1.249, 19.693], [9.011, 5.42, 23.798], [0.263, 1.315, 23.369], [5.515, 9.233, 22.263], [5.085, 3.026, 15.89], [5.513, 5.424, 23.795], [2.243, 0.993, 20.056], [5.386, 5.961, 20.413], [1.333, 8.518, 17.343], [7.266, -0.153, 21.97], [5.513, 2.61, 23.743], [9.014, 2.607, 23.751], [2.013, 9.236, 22.259], [2.01, 7.863, 23.732], [0.262, 7.823, 21.779], [7.264, 6.569, 23.368], [0.262, -0.15, 21.973], [9.013, 3.979, 22.276], [7.273, 2.57, 21.79], [5.51, 7.864, 23.738], [6.547, 7.943, 18.821], [3.764, 7.824, 21.779], [0.596, 2.95, 18.774], [0.41, 3.125, 16.658], [6.666, 2.04, 17.725], [9.013, 3.044, 17.076], [4.836, 8.288, 17.471], [3.581, 7.426, 15.994], [7.268, 7.819, 21.781], [3.762, 5.096, 21.982], [7.14, 4.731, 18.413], [3.767, -0.15, 21.975], [5.513, 3.984, 22.273], [2.015, 2.61, 23.743], [8.857, 9.029, 20.198], [1.018, 0.999, 16.786], [-0.066, 4.36, 15.103], [0.262, 6.571, 23.365], [0.39, 5.193, 17.403], [3.454, 6.339, 20.034], [9.012, 0.163, 23.789], [9.302, 6.517, 19.487], [7.265, 5.096, 21.982], [2.01, 3.983, 22.272], [3.765, 2.572, 21.786], [7.837, 2.919, 14.519], [9.727, 6.274, 15.349], [2.164, 4.654, 20.241], [9.183, 7.532, 16.852], [6.371, 6.581, 14.541], [10.188, 8.549, 12.541], [2.754, 4.511, 16.31], [8.351, 7.646, 14.362], [6.242, 7.887, 15.954], [5.191, 0.974, 16.582], [7.611, 5.425, 15.6], [3.955, 6.39, 18.155], [6.29, 9.97, 17.425], [2.674, 8.43, 14.514], [9.54, 3.339, 13.602], [3.576, 8.871, 19.018], [10.41, 2.812, 11.876], [9.308, 5.447, 13.238], [8.891, 7.06, 12.262], [3.846, 1.358, 18.094], [2.311, -0.32, 18.104], [9.488, -0.273, 15.272], [8.022, 9.134, 16.029], [0.192, 1.982, 14.728]]}, "run_times": ["melt and quench of 2 cells with the learned potential PET-MAD, 64 runs (168 atoms): 2,068 to 5,684 s each on 4 vCPUs (AMD EPYC, Intel Xeon).", "r²SCAN relaxation, 127 runs (168 atoms): 86 to 1,013 s each on 16 vCPUs (AMD EPYC, Intel Xeon).", "HSE06 single point, 4 runs (168 atoms): 453 to 601 s each on 16 vCPUs (AMD EPYC)."]}